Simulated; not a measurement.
{"formula": "TiV2Se4", "space_group": "C2/m", "property": "surface energy and work function", "of": {"face": "(2 0 -1)", "termination": "Se, with VSe at 0.40 Å beneath it as cut"}, "method": {"name": "r²SCAN on a slab", "program": "dft", "known_error": "In our r²SCAN tests on four faces of Fe and Ni, work functions were 0.25 to 1.0 eV too low, and Fe's mean surface energy matched measurement; other magnets' are untested."}, "notes": ["The slab was started in the crystal's magnetic order, and no other was tried at the face.", "The surface stress is rough: in our test on one face of a metal, it went from 0.8 to 1.9 N/m with the mesh and the thickness.", "The moments are sizes, for each element's outermost atoms, however deep those lie. Each is within a sphere whose radius is about 0.4 of its atom's shortest bond, so a change in that bond at the face changes the value by that alone.", "The cut breaks 8.1 V–Se (2.70 Å) bonds per nm², for the two new faces together.", "The slab is bare and stoichiometric. A learned potential (PET-OMat) chose its cut and starting positions, from which r²SCAN relaxed it. A reconstruction may have been missed, and no other thickness was tried.", "The remaining notes are on the crystal's structure and ground state.", "r²SCAN can choose the wrong magnetic order, or give one to a crystal that really has none."], "caution": "Some of these results are doubtful; see the notes after them.", "structure": {"cell": {"a": 13.368, "b": 3.697, "c": 6.417, "beta": 118.92}, "sites": [["Ti", "2a", 0, 0, 0], ["V", "4i", 0.2549, 0, 0.2817], ["Se", "4i", 0.117, 0, 0.4508], ["Se", "4i", 0.3694, 0, 0.0324]], "relaxed_in": "r²SCAN", "starting_structure": "a calculated one from the Alexandria database", "slab": {"atoms": 14, "thickness_A": 11.3, "surface_cell": {"a": 3.7, "b": 6.91, "gamma": 74.5}}}, "values": {"surface_energy_J_per_m2": 0.29, "work_function_eV": 4.71, "tensile_surface_stress_averaged_over_directions_N_per_m": 0.7, "outer_atoms_move_out_from_slab_middle_A": {"Se": -0.01}, "moment_within_spheres_of_topmost_atoms_μB": {"V": 1.98}, "their_moment_within_spheres_in_the_crystal_μB": {"V": 2.1}}, "ground_state": {"method": "r²SCAN", "program": "dft", "energy_above_hull_meV_per_atom": 28, "magnetic_order": "antiferromagnetic"}, "notes_on_the_results": {"notes": ["The slab has a gap of 0.18 eV, at whose middle the Fermi level is taken.", "The atoms of so soft a crystal can stay where the learned potential left them, with forces under the limit, so the outer atoms' moves are unsure.", "The remaining notes are on the crystal's structure and ground state.", "Against the structure on which the magnetic orders were first compared, the lowest one's relaxation strains the crystal by up to 3.5% and shifts atoms by up to 0.12 Å.", "Calculated moments can open a gap as narrow as this crystal's in one that is really a metal, as r²SCAN's do in TaSe₂, though a real gap may also be wider."]}, "run_times": {"this_property": ["The learned potential PET-OMat, first guess at the structure, which DFT may not use (7 atoms): 12 s on 4 vCPUs (AMD EPYC).", "The learned potential PET-OMat, screening and relaxations of candidate slabs (at most 96 atoms, 15 faces): 3.0 min on 16 vCPUs (AMD EPYC).", "r²SCAN relaxation in a fixed cell (14 atoms, 60 k-points, spin-polarised, cell with vacuum, 5 steps): 68 s on 16 vCPUs (Intel Xeon).", "r²SCAN single point, 2 runs (spin-polarised): 99 s (7 atoms, 1,440 k-points) and 1.8 min (14 atoms, 120 k-points, cell with vacuum) on 16 vCPUs (Intel Xeon).", "r²SCAN single point with band energies (14 atoms, 120 k-points, bands at 32 k-points, spin-polarised, cell with vacuum): 2.3 min on 16 vCPUs (Intel Xeon).", "Together these used 2.6 vCPU-hours."]}}